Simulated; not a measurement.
{"film": "Al3Ta", "face": "Al₃Ta(110)", "precursor": "Ta(CH3)3Cl2", "co_reactants": ["Al(CH3)3"], "about": "A calculated cycle of thermal atomic layer deposition (ALD), in growth on one face of the film itself, so it says nothing of nucleation on another material. Its values are calculated, and use a measurement only where they say so. The precursor and the process may never have been tried, and volatility wasn't calculated. * marks an adsorbed species, (g) a gas and (s) a solid. Formulas show which atoms are joined, and no multiple bonds.", "caveat": "In rev-vdW-DF2's tests of this slab with Cl, CO and an adatom, a finer k-mesh than the energies' moved an energy of adsorption by up to 0.01 eV (0.7%), a wider cell (where the site was the same) by 0.01 eV (0.6%), and more held layers by 0.04 eV (2.3%), where the percentages are of those energies' mean size.", "series": ["Thermal ALD on Al₃Ta(110) with Al(CH3)3, in which the metal's precursor changes", "Thermal ALD on Al₃Ta(110) from Ta(CH3)3Cl2, in which the co-reactant changes", "Thermal ALD from Ta(CH3)3Cl2 and Al(CH3)3, in which the film or its face changes"], "conditions": "Single Al(CH3)3 units are in equilibrium with larger molecules, which are taken to land as such units with no barrier.", "method": {"slab": "The slab was cut from the crystal at rev-vdW-DF2's lattice (a = 3.846, c = 8.550 Å), and is 8.1 Å thick, with its lowest 57% of atoms held and Al outermost. In rev-vdW-DF2 it had the lowest surface energy of 23 endings of 9 low-index faces that aren't polar, each in its smallest cell, at chemical potentials midway between those of the film's equilibria with its two neighbouring solids.", "dft": "Plane-wave PAW DFT in our DFT code. Each adsorbed fragment and each step was calculated alone on a slab about 11 to 14 Å wide. Learned potentials proposed poses and paths, and rev-vdW-DF2 gave the structures and the adsorbates' harmonic vibrations. r²SCAN+rVV10, optB88-vdW and RPBE are single points on those. optB88-vdW is close kin to rev-vdW-DF2, so their agreement shows little. RPBE has no dispersion, and can leave a molecule unbound on those structures, which acts as a false barrier to its landing, so its kinetics means little for bulky precursors.", "network": "The steps were listed by rule: the loss of each ligand, the scissions of small fragments, chosen transfers of H and of ligands, and the ways to volatile products. A step outside that list may be faster. A metal complex or silane that any of our cycles doses is taken only in the pose in which it lands, even where a step makes it on the face. Some have a form that is lower by 0.2 to about 2 eV, so such a step can be far too slow. No step here joins C* to C2*, which can matter. The co-reactant by itself runs on all this cycle's steps, which depend on the precursor's ligands, so its own deposit, and whether growth counts as self-limited, can differ greatly between cycles on one face.", "rates": "Harmonic transition-state theory, on the adsorbates' own modes less a saddle's lowest, with those under 50 cm⁻¹ raised to that, and ideal gases with their full entropy. There's no tunnelling, and equivalent paths count once. Diffusion and a molecule's landing in its adsorbed state are assumed to have no barrier. An atom joins or leaves a solid, with no barrier, as a bare adatom. On a flat face a lone one usually lies well above the solid, so the last ligand may leave more easily at a real step or island. A metal atom can also do so with one of the face's O, as at a kink, and in a further run with one halogen. Either can give etching, which may or may not be real. Where DFT's layers of a compound film's own elements, or of Al or Zn, gather into islands, atoms also pass straight between those and the solids, which can speed etching as well as growth, though a step's values are a lone adatom's. Other atoms first have to leave theirs.", "simulation": "Our own mean-field rate equations, with 15 sites a nm² and nothing fitted to measurements, ran from the clean face for up to 100 cycles. Residues can go on building up for thousands, so even a growth that isn't marked as still changing may later fall, or stop. By-products never return, one with a metal, Si or B but no C or H leaves no faster than its vapour pressure in that functional allows (where it isn't also a reactant, and the calculated solids and 100 Pa of O2 can make it up; RPBE's is often many powers of ten above the others', and can give false etching), and the face keeps its structure. In a cycle, residues stay on top and block the face, and a solid that their chemical potentials favour is only noted. The precursor was also run by itself, on the steps that all its cycles on this face share, and once more with its metal's carbides, nitrides, oxides and phosphides free to grow and one atomic layer of the film within reach. Any carbon of its own can also become graphite, with no barrier, in a third such run, and in no other. In those three its own O, and its N except on a nitride, are crowded as its other fragments are. No other solid has a surface of its own, so the model can miss the growth of an oxide that ends a real window. The cycles ended sooner only where they repeated exactly, or were very slow to integrate. Any others are marked as still changing if their deposit varied by over 5% plus 0.005 atoms a nm² in the last 30, unless they swing. A swing's mean can depend on the time steps. The metal and each calculated compound of the film's two elements can grow, with no barrier to nucleation or to mixing, though a bare metal atom reaches a compound only through its pure solid, and one atomic layer of the earlier film can react in each cycle, or in the whole of a reactant's run by itself. Many windows rest on that depth. Bare foreign adatoms that are under 1e-20 a site name no solid, unless the face also holds islands of them, or bare carbon chains.", "crowding": "A fragment's binding weakens as in DFT's layers of it, or of one with the same two or more atoms other than H, and steeply beyond the densest, which a small cell can make too sharp for a large ligand. Any other, and NH3, is raised by the layer's spreading pressure times its van der Waals footprint, and if it's volatile by at most its binding. Any attraction in DFT's layers is left out, unless single atoms gather into islands. A gas with a calculated vapour pressure counts as volatile above 1e-4 Pa, a sharp switch that can itself start or stop the growth. Only this cycle's own layers lend their curves, so another cycle on this face may crowd the same fragment differently. A molecule that may lie on top of the layer takes almost no room, so one that evaporates slowly can pile up past a layer. A metal complex's saddle is raised as its reactants are, and any other by the mean of its two sides. There are no hydrogen bonds between unlike species, so NH3 and H2O are hindered too much. In 5678 of our rev-vdW-DF2 calculations of a fragment or a saddle in a layer of another, made after this rule was chosen, the mean rise was 0.52 eV, and 0.80 eV by this rule, whose mean error was 0.50 eV (77% of the rises' mean size). 40% of those layers were of O, CO, Cl or F, and 75% on pure metals. A full layer can jam, since a step's products need their whole size in it, which can give a false lack of growth. Growth can be very sensitive to those sizes: making one residue 7% smaller cut one cycle's a hundredfold, and giving fragments that differ only in H their own sizes, in place of one, moved some onsets by over 200 K, in several functionals alike. The model also assumes that H crowds only H, that bare metal atoms crowd only each other, that a co-reactant's own O, N, halogen, Si, B, Al or Zn species crowd only each other (but for O beside a halide or oxide precursor), and that all the rest crowd each other. In DFT's layers those groups do crowd each other. The assumption stands in for a real layer's defects and for reactions on top of it, so the groups' amounts can add up to more than a real face holds. One further run has a single group."}, "checks_against_measurements": ["This model missed our pass mark against published processes (70% of each outcome right, and temperatures within 50 K, better than guessing their median and 75% in order). So did an earlier version, whose cases guided its changes. It ran at its own doses, on flat faces, and is fitted to no case, but wasn't built blind to any. Growth counted, self-limited or not, at any temperature that the paper tried, unless one foreign solid stayed favoured. The figures are rev-vdW-DF2's. Its new cases are too few for a pass. Of 6 processes that grew the metal, it grew it in 3, but all of those are just old cases with one more dose. In 6 that grew an oxide or a nitride, it grew no metal, but nothing else either. For 7 precursors, its temperatures of decomposition were a mean 219 K from the published ones (42% of the absolute temperature; +162 K with its sign), or 120 K (23%; +40 K) if their carbon can become graphite, against 85 K for guessing their median. Many of the published ones are only upper bounds, and one is disputed. On the old cases, which are no test of the changes, it grew the metal in 19 of the 24 that did (RPBE in 4, and rev-vdW-DF2 in 2 if every adsorbate crowds every other), and wrongly in 3 of the 11 that didn't. It was off by 78 K (16%; +58 K) in 18 lowest reported temperatures of growth, against 47 K for guessing, and by 267 K (50%; +255 K) in 8 of decomposition, or 126 K (24%; +37 K) with graphite, against 86 K. Temperatures outside 50 to 650 °C count as those ends, and without graphite 9 of the 15 precursors didn't decompose below 650 °C. Most of the processes that grew the metal burn the ligands of Ru, Rh or Ir, and none confirms the model's growth from a chloride, or of a silicide or an aluminide.", "Against the tabulated enthalpies of 26 whole reactions of 12 precursors (halides, carbonyls and RuO₄), for each molecule of precursor, the mean absolute error was 1.57 eV (47% of the mean size) in rev-vdW-DF2, 1.59 (47%) in r²SCAN+rVV10, 1.94 (57%) in optB88-vdW and 1.76 (52%) in RPBE. Every one was too far uphill in every method, so the methods' spread doesn't show this error. VASP repeated three of them in all but RPBE, and was a further 0.05 to 0.36 eV uphill (2% to 13% of the error). In rev-vdW-DF2, 93 differences between them of over 0.3 eV (5.1 on average) were 15% off, and 95% had the right sign. So rev-vdW-DF2 missed our pass mark (0.5 eV and 15%). For 3 that burn two precursors' ligands, the mean absolute error was 5.53 eV (8.9% of the mean size) in rev-vdW-DF2, 4.46 (7.1%) in r²SCAN+rVV10, 5.67 (9.1%) in optB88-vdW and 4.88 (7.8%) in RPBE. So rev-vdW-DF2 missed our pass mark (the same).", "Against 15 barriers of small molecules on Ru, Rh, Ir and NiAl, derived from measurements (three are those of functionals that match molecular beams, one of them RPBE), the mean absolute error was 0.41 eV (46% of the mean size) in rev-vdW-DF2, 0.50 (55%) in r²SCAN+rVV10, 0.35 (39%) in optB88-vdW and 0.16 (18%) in RPBE. On average rev-vdW-DF2 put the 7 from the gas 0.56 eV (77%) too low, the 5 splittings on the surface 0.29 eV (31%) too low and the 3 recombinations 0.28 eV (22%) too high. In rev-vdW-DF2, 29 differences between them of over 0.2 eV (0.87 on average) were 58% off, and 86% had the right sign. So rev-vdW-DF2 missed our pass mark (0.2 eV and 25%, with differences under 50% off and 85% right in sign). RPBE met it. Trends between faces are barely tested. No measured case had a halogen, a precursor or a large ligand, or was on Mo or a silicide.", "Against 9 binding energies of H, O and small molecules on Ru, Rh and Ir, derived from measurements, the mean absolute error was 0.33 eV (29% of the mean size) in rev-vdW-DF2, 0.49 (43%) in r²SCAN+rVV10, 0.33 (29%) in optB88-vdW and 0.29 (25%) in RPBE. In rev-vdW-DF2, all of them were too strong. RPBE's error is mostly that of NH₃ and two alkanes, which it binds too weakly or not at all. So rev-vdW-DF2 missed our pass mark (0.2 eV and 25%, with differences under 50% off and 85% right in sign). Trends between faces are barely tested. No measured case had a halogen, a precursor or a large ligand, or was on Mo or a compound."], "this_network": {"fragments": 51, "steps": {"with a saddle": 75, "with no saddle on their lowest proposed path": 1, "with an estimated top": 7, "dropped, since a fragment of theirs falls apart by itself": 1}, "layers": 11}, "how_steps_are_given": "All are for the bare face, and count from reactants that lie apart, so crowding changes them. A rate is the constant times each reactant's coverage, and a landing's is for one site at its dose's pressure. The lists of fastest steps rank only scissions, chosen transfers and desorption, and not additions or most other reverse steps, which may be faster.", "cycle": {"simulation": "rev-vdW-DF2's at 275 °C", "outcome": "self-limited growth; a dose converts or removes nearly all of the main solid within reach, so the amounts may depend on that assumed depth", "its last cycle's balance for each Ta atom, to two figures, without traces but with side reactions, which an endless supply of gas can make huge": "Ta(CH3)3Cl2(g) + 4.4 Al(CH3)3(g) → 0.78 Al3Ta(s) + 0.11 Ta2Al(s) + 1.9 Al(CH3)2Cl(g) + 3.8 C2H4(g) + 1.3 H2(g) + 0.046 CH3(g) + 4.8 CH4(g)", "route": "One closed route along that cycle's net flows, for one unit of Al3Ta. Others run beside it, so its net reaction needn't be the balance.", "net": {"reaction": "Ta(CH3)3Cl2(g) + 5 Al(CH3)3(g) → Al3Ta(s) + 2 Al(CH3)2Cl(g) + 7/2 C2H4(g) + 7 CH4(g)", "electronic energy, and free energy at 200, 300 and 400 °C with each gas at 1 bar, in eV": {"rev-vdW-DF2": [-3.66, -6.32, -6.88, -7.41], "r²SCAN+rVV10": [-3.54, -6.2, -6.76, -7.29], "optB88-vdW": [-3.04, -5.7, -6.26, -6.8], "RPBE": [-3.84, -6.5, -7.06, -7.59]}, "by_other_methods": {"about": "Enthalpy at 298 K, partly from measurement. The gases and the solid's free atoms are in each method, in Gaussians, with rev-vdW-DF2's vibrations. It has no spin–orbit coupling, whose lowering of a heavy atom would put deposition further downhill. No rate or simulation uses it. Against the tabulated enthalpies of 12 reductions of gaseous halides and oxides by H₂, the mean absolute error was 0.46 eV (20% of the mean size) in ωB97M-V, 0.55 (23%) in ωB97M(2) and 0.35 (15%) in CCSD(T). So ωB97M-V missed our pass mark (0.5 eV and 15%). On the 26 reactions by which the slabs' methods were checked, the mean absolute error was 0.72 eV (21% of the mean size) in ωB97M-V, 0.85 (25%) in ωB97M(2) and 0.32 (9.4%) in CCSD(T). On the 3 that burn ligands, the mean absolute error was 1.68 eV (2.7% of the mean size) in ωB97M-V, 1.68 (2.7%) in ωB97M(2) and 0.32 (2.1%) in CCSD(T) (on the 1 that gave a value). No scored case had Rh or Ir.", "enthalpy_at_25_°C_eV": {"CCSD(T)": -3.74, "ωB97M-V": -3.28, "ωB97M(2)": -3.16}}}, "doses": [{"dose": "Ta(CH3)3Cl2", "sum": "1/2 Al3Ta(s) + Ta(CH3)3Cl2(g) → 3/2 Ta(s) + 3/2 Al(CH3)2Cl(g) + 1/2 Cl*", "steps": [{"step": "Ta(CH3)3Cl2(g) → Ta(CH3)3Cl2*", "rev-vdW-DF2": [-0.57, 0.0, 3.7, 3.6, 3.6], "r²SCAN+rVV10": [-0.56, 0.0, 3.7, 3.6, 3.6], "optB88-vdW": [-0.66, 0.0, 3.7, 3.6, 3.6], "RPBE": [-2.6, -2.1, -1.6]}, {"step": "Ta(CH3)3Cl2* → Ta(CH3)3Cl* + Cl*", "rev-vdW-DF2": [-1.81, 0.26, 9.2, 9.7, 10.0], "r²SCAN+rVV10": [-1.84, 0.36, 8.2, 8.8, 9.3], "optB88-vdW": [-1.64, 0.23, 9.5, 9.9, 10.2], "RPBE": [-1.04, 0.6, 5.6, 6.7, 7.4], "bonds_at_the_saddle": "Ta–Cl 3.30 Å", "log10_prefactor": 12.0}, {"step": "Ta(CH3)3Cl* → Ta(CH3)2Cl* + CH3*", "rev-vdW-DF2": [0.2, 0.64, 7.2, 8.3, 9.2], "r²SCAN+rVV10": [0.29, 0.72, 6.3, 7.7, 8.6], "optB88-vdW": [0.14, 0.57, 7.9, 8.9, 9.7], "RPBE": [-0.01, 0.52, 8.4, 9.4, 10.1], "bonds_at_the_saddle": "Ta–C 3.41 Å", "log10_prefactor": 14.0}, {"step": "Ta(CH3)2Cl* → Ta(CH3)Cl* + CH3*", "rev-vdW-DF2": [0.11, 0.57, 7.6, 8.7, 9.4], "r²SCAN+rVV10": [0.26, 0.63, 7.0, 8.2, 9.0], "optB88-vdW": [0.03, 0.52, 8.1, 9.1, 9.8], "RPBE": [-0.2, 0.39, 9.5, 10.2, 10.8], "bonds_at_the_saddle": "Ta–C 3.98 Å", "log10_prefactor": 13.7}, {"step": "Ta(CH3)Cl* + Cl* → Ta(CH3)Cl2*", "rev-vdW-DF2": [-0.23, 0.28, 9.2, 9.7, 10.1], "r²SCAN+rVV10": [-0.33, 0.25, 9.5, 10.0, 10.3], "optB88-vdW": [-0.18, 0.3, 9.0, 9.6, 10.0], "RPBE": [0.02, 0.41, 7.8, 8.6, 9.1], "bonds_at_the_saddle": "Ta–Cl 4.10 Å", "log10_prefactor": 12.2}, {"step": "Ta(CH3)Cl2* → TaCl2* + CH3*", "rev-vdW-DF2": [7.0, 8.2, 9.0], "r²SCAN+rVV10": [0.34, 0.68, 6.3, 7.6, 8.5], "optB88-vdW": [0.12, 0.59, 7.4, 8.5, 9.2], "RPBE": [-0.09, 0.47, 8.6, 9.5, 10.1], "bonds_at_the_saddle": "Ta–C 3.99 Å", "log10_prefactor": 13.6}, {"step": "TaCl2* → TaCl* + Cl*", "rev-vdW-DF2": [0.41, 0.68, 5.2, 6.4, 7.3], "r²SCAN+rVV10": [0.37, 0.75, 4.4, 5.8, 6.8], "optB88-vdW": [0.38, 0.64, 5.5, 6.7, 7.5], "RPBE": [0.24, 0.65, 5.5, 6.7, 7.5], "bonds_at_the_saddle": "Ta–Cl 3.67 Å", "log10_prefactor": 12.4}, {"step": "TaCl* → Ta* + Cl*", "rev-vdW-DF2": [0.77, 0.92, 2.5, 4.3, 5.5], "r²SCAN+rVV10": [1.04, 1.19, -0.3, 1.9, 3.5], "optB88-vdW": [0.77, 0.91, 2.7, 4.4, 5.6], "RPBE": [0.9, 1.05, 1.2, 3.1, 4.5], "bonds_at_the_saddle": "Ta–Cl 4.01 Å", "log10_prefactor": 12.4}, {"step": "Ta* → Ta(s)", "reaction_energy_eV": {"rev-vdW-DF2": -2.2, "r²SCAN+rVV10": -2.41, "optB88-vdW": -2.14, "RPBE": -2.03}}, {"step": "2/5 Al3Ta(s) → 1/5 Ta2Al(s) + Al*", "times": "5/4", "reaction_energy_eV": {"rev-vdW-DF2": 0.61, "r²SCAN+rVV10": 0.75, "optB88-vdW": 0.59, "RPBE": 0.6}}, {"step": "Ta2Al(s) → 2 Ta(s) + Al*", "times": "1/4", "reaction_energy_eV": {"rev-vdW-DF2": 0.96, "r²SCAN+rVV10": 1.23, "optB88-vdW": 0.92, "RPBE": 1.01}}, {"step": "Al* + Cl* → AlCl*", "times": "3/2", "rev-vdW-DF2": [0.28, 0.43, 8.1, 8.9, 9.4], "r²SCAN+rVV10": [0.22, 0.46, 7.7, 8.6, 9.2], "optB88-vdW": [0.26, 0.42, 8.1, 8.9, 9.5], "RPBE": [0.26, 0.37, 8.6, 9.3, 9.8], "bonds_at_the_saddle": "Al–Cl 2.26 Å", "log10_prefactor": 12.6}, {"step": "AlCl* + Cl* → AlCl2*", "times": "3/2", "rev-vdW-DF2": [-0.51, 0.0, 12.8, 12.7, 12.7], "r²SCAN+rVV10": [-0.61, 0.0, 13.0, 13.0, 13.0], "optB88-vdW": [-0.49, 0.0, 12.6, 12.6, 12.6], "RPBE": [-0.45, 0.02, 12.3, 12.4, 12.4], "bonds_at_the_saddle": "Al–Cl 3.12 Å", "log10_prefactor": 12.7}, {"step": "AlCl2* + CH3* → Al(CH3)Cl2*", "times": "3/2", "rev-vdW-DF2": [-0.65, 9.7, 10.1, 10.3], "r²SCAN+rVV10": [-0.75, 0.1, 10.7, 10.9, 11.0], "optB88-vdW": [-0.65, 0.23, 9.3, 9.7, 10.0], "RPBE": [-0.54, 0.32, 8.4, 9.0, 9.4], "bonds_at_the_saddle": "Al–C 3.55 Å", "log10_prefactor": 11.7}, {"step": "Al(CH3)Cl2* → Al(CH3)Cl* + Cl*", "times": "3/2", "rev-vdW-DF2": [0.47, 0.51, 7.6, 8.6, 9.2], "r²SCAN+rVV10": [0.54, 0.59, 6.8, 7.9, 8.6], "optB88-vdW": [0.49, 0.5, 7.7, 8.6, 9.3], "RPBE": [0.38, 0.4, 8.7, 9.5, 10.0], "bonds_at_the_saddle": "Al–Cl 5.41 Å", "log10_prefactor": 13.0}, {"step": "Al(CH3)Cl* + CH3* → Al(CH3)2Cl*", "times": "3/2", "rev-vdW-DF2": [-0.25, 0.18, 9.9, 10.2, 10.5], "r²SCAN+rVV10": [-0.37, 0.1, 10.8, 11.0, 11.1], "optB88-vdW": [-0.23, 0.22, 9.5, 9.9, 10.2], "RPBE": [-0.09, 0.3, 8.7, 9.2, 9.6], "bonds_at_the_saddle": "Al–C 3.65 Å", "log10_prefactor": 11.8}, {"step": "Al(CH3)2Cl* → Al(CH3)2Cl(g)", "times": "3/2", "rev-vdW-DF2": [1.51, 1.51, 2.6, 5.2, 7.1], "r²SCAN+rVV10": [1.69, 1.69, 0.7, 3.7, 5.7], "optB88-vdW": [1.48, 1.48, 3.0, 5.6, 7.3], "RPBE": [12.1, 13.1, 13.1], "log10_prefactor": 18.6}]}, {"dose": "Al(CH3)3", "sum": "3/2 Ta(s) + 5 Al(CH3)3(g) + 1/2 Cl* → 3/2 Al3Ta(s) + 1/2 Al(CH3)2Cl(g) + 7/2 C2H4(g) + 7 CH4(g)", "steps": [{"step": "Al(CH3)3(g) → Al(CH3)3*", "times": "5", "rev-vdW-DF2": [-1.18, 0.0, 5.0, 4.9, 4.9], "r²SCAN+rVV10": [-1.39, 0.0, 5.0, 4.9, 4.9], "optB88-vdW": [-1.12, 0.0, 5.0, 4.9, 4.9], "RPBE": [-0.26, 0.0, 1.8, 1.5, 1.3]}, {"step": "Al(CH3)3* → Al(CH3)2* + CH3*", "times": "5", "rev-vdW-DF2": [0.18, 0.31, 9.4, 10.0, 10.4], "r²SCAN+rVV10": [0.34, 0.38, 8.7, 9.4, 9.8], "optB88-vdW": [0.12, 0.29, 9.6, 10.2, 10.5], "RPBE": [0.01, 0.27, 9.8, 10.3, 10.7], "bonds_at_the_saddle": "Al–C 3.39 Å", "log10_prefactor": 12.7}, {"step": "Al(CH3)2* → Al(CH3)* + CH3*", "times": "9/2", "note": "Its lowest proposed path had no saddle. Any further barrier is the height of a pose on that path over the lowest one.", "rev-vdW-DF2": [0.3, 0.3, 11.1, 11.7, 12.2], "r²SCAN+rVV10": [0.37, 0.37, 10.3, 11.1, 11.7], "optB88-vdW": [0.3, 0.3, 11.0, 11.7, 12.1], "RPBE": [0.17, 0.17, 12.4, 12.7, 12.9], "log10_prefactor": 14.3}, {"step": "Al(CH3)2* + Cl* → Al(CH3)2Cl*", "times": "1/2", "rev-vdW-DF2": [-0.43, 10.6, 10.9, 11.1], "r²SCAN+rVV10": [-0.54, 0.08, 11.4, 11.5, 11.6], "optB88-vdW": [-0.41, 0.18, 10.3, 10.6, 10.9], "RPBE": [-0.31, 0.2, 10.1, 10.4, 10.7], "bonds_at_the_saddle": "Al–Cl 3.89 Å", "log10_prefactor": 12.2}, {"step": "Al(CH3)2Cl* → Al(CH3)2Cl(g)", "times": "1/2", "values": "as above"}, {"step": "Al(CH3)* → Al* + CH3*", "times": "9/2", "rev-vdW-DF2": [-0.06, 0.55, 6.1, 7.0, 7.7], "r²SCAN+rVV10": [0.07, 0.65, 5.0, 6.2, 7.0], "optB88-vdW": [-0.09, 0.56, 6.0, 7.0, 7.7], "RPBE": [-0.04, 5.3, 6.4, 7.2], "bonds_at_the_saddle": "Al–C 2.16 Å", "log10_prefactor": 11.9}, {"step": "1/3 Ta(s) + Al* → 1/3 Al3Ta(s)", "times": "9/2", "reaction_energy_eV": {"rev-vdW-DF2": -0.67, "r²SCAN+rVV10": -0.83, "optB88-vdW": -0.65, "RPBE": -0.67}}, {"step": "Ta(CH2)(CH3)* → Ta(CH3)* + CH2*", "times": "7", "rev-vdW-DF2": [0.78, 1.08, 1.4, 3.5, 4.9], "r²SCAN+rVV10": [0.97, 1.14, 0.8, 2.9, 4.4], "optB88-vdW": [0.7, 1.01, 2.1, 4.0, 5.4], "RPBE": [0.7, 0.9, 3.3, 5.0, 6.2], "bonds_at_the_saddle": "Ta–C 3.08 Å", "log10_prefactor": 12.9}, {"step": "CH2* → CH* + H*", "times": "7", "rev-vdW-DF2": [0.64, 0.91, 4.9, 6.4, 7.4], "r²SCAN+rVV10": [0.69, 0.93, 4.8, 6.3, 7.4], "optB88-vdW": [0.64, 0.97, 4.3, 5.9, 7.0], "RPBE": [0.8, 1.09, 3.0, 4.8, 6.1], "bonds_at_the_saddle": "C–H 1.81 Å", "log10_prefactor": 14.4}, {"step": "2 CH* → C2H2*", "times": "7/2", "rev-vdW-DF2": [-0.13, 0.72, 5.7, 7.0, 7.9], "r²SCAN+rVV10": [-0.2, 0.7, 5.9, 7.2, 8.1], "optB88-vdW": [-0.04, 0.8, 4.8, 6.3, 7.3], "RPBE": [-0.25, 0.72, 5.7, 7.0, 8.0], "bonds_at_the_saddle": "C–C 2.04 Å", "log10_prefactor": 13.3}, {"step": "Ta(CH3)* + CH3* → Ta(CH3)2*", "times": "14", "rev-vdW-DF2": [-0.53, 0.31, 8.8, 9.3, 9.7], "r²SCAN+rVV10": [-0.65, 0.22, 9.8, 10.2, 10.4], "optB88-vdW": [-0.49, 0.32, 8.7, 9.3, 9.7], "RPBE": [-0.47, 0.38, 8.0, 8.7, 9.2], "bonds_at_the_saddle": "Ta–C 3.27 Å", "log10_prefactor": 12.1}, {"step": "Ta(CH3)2* → Ta(CH2)(CH3)* + H*", "times": "7", "rev-vdW-DF2": [0.33, 0.59, 7.1, 8.0, 8.6], "r²SCAN+rVV10": [0.3, 0.59, 7.1, 8.0, 8.6], "optB88-vdW": [0.34, 0.65, 6.4, 7.4, 8.2], "RPBE": [0.49, 0.72, 5.7, 6.9, 7.7], "bonds_at_the_saddle": "C–H 1.54 Å", "log10_prefactor": 13.2}, {"step": "Ta(CH3)2* + H* → Ta(CH3)* + CH4*", "times": "7", "rev-vdW-DF2": [0.0, 4.2, 5.7, 6.7], "r²SCAN+rVV10": [0.06, 0.65, 5.1, 6.4, 7.4], "optB88-vdW": [0.0, 3.4, 5.0, 6.1], "RPBE": [-0.2, 0.7, 4.5, 6.0, 6.9], "bonds_at_the_saddle": "Ta–C 2.38 Å, C–H 1.43 Å", "log10_prefactor": 12.1}, {"step": "C2H2* + H* → CH2CH*", "times": "7/2", "rev-vdW-DF2": [-0.57, 0.4, 8.8, 9.6, 10.1], "r²SCAN+rVV10": [-0.63, 0.39, 8.9, 9.6, 10.1], "optB88-vdW": [-0.59, 0.47, 8.1, 9.0, 9.6], "RPBE": [-0.79, 0.44, 8.3, 9.2, 9.7], "bonds_at_the_saddle": "C–H 1.62 Å", "log10_prefactor": 13.1}, {"step": "CH2CH* + H* → C2H4*", "times": "7/2", "rev-vdW-DF2": [-0.54, 0.43, 8.1, 8.9, 9.4], "r²SCAN+rVV10": [-0.49, 0.44, 8.0, 8.8, 9.3], "optB88-vdW": [-0.56, 0.48, 7.5, 8.4, 9.0], "RPBE": [-0.6, 0.54, 6.9, 7.9, 8.6], "bonds_at_the_saddle": "C–H 1.53 Å", "log10_prefactor": 12.6}, {"step": "C2H4* → C2H4(g)", "times": "7/2", "rev-vdW-DF2": [0.63, 0.63, 10.1, 11.2, 11.9], "r²SCAN+rVV10": [0.6, 0.6, 10.4, 11.4, 12.1], "optB88-vdW": [0.68, 0.68, 9.6, 10.7, 11.5], "RPBE": [0.16, 0.16, 13.0, 13.1, 13.1], "log10_prefactor": 16.7}, {"step": "CH4* → CH4(g)", "times": "7", "rev-vdW-DF2": [0.13, 0.13, 11.4, 11.4, 11.5], "r²SCAN+rVV10": [0.14, 0.14, 11.4, 11.4, 11.4], "optB88-vdW": [0.17, 0.17, 11.1, 11.2, 11.2], "RPBE": [-0.05, 0.0, 13.0, 13.0, 12.8], "log10_prefactor": 12.6}]}]}, "competing_reactions": {"fastest_steps_of_each_reactant_and_ligand": {"Ta(CH3)3Cl2*": [{"step": "Ta(CH3)3Cl2* → Ta(CH3)3Cl2(g)", "rev-vdW-DF2": [0.57, 0.57, 11.2, 12.1, 12.7], "r²SCAN+rVV10": [0.56, 0.56, 11.2, 12.1, 12.7], "optB88-vdW": [0.66, 0.66, 10.2, 11.2, 12.0], "RPBE": [0.0, 13.0, 13.1, 13.1], "log10_prefactor": 17.1}, {"step": "Ta(CH3)3Cl2* + Al* → Ta(CH3)3Cl* + AlCl*", "note": "Its top isn't a converged saddle, but is held where a learned potential's was.", "rev-vdW-DF2": [-1.54, 0.12, 9.7, 9.9, 10.1], "r²SCAN+rVV10": [-1.62, 0.18, 9.0, 9.3, 9.6], "optB88-vdW": [-1.38, 0.09, 9.9, 10.1, 10.2], "RPBE": [-0.78, 0.44, 6.3, 7.1, 7.7], "log10_prefactor": 10.9}, {"step": "Ta(CH3)3Cl2* → Ta(CH3)3Cl* + Cl*", "values": "as above"}], "Al(CH3)3*": [{"step": "Al(CH3)3* → Al(CH3)2* + CH3*", "values": "as above"}, {"step": "Al(CH3)3* → Al(CH3)3(g)", "rev-vdW-DF2": [1.18, 1.18, 6.5, 8.5, 9.9], "r²SCAN+rVV10": [1.39, 1.39, 4.2, 6.6, 8.3], "optB88-vdW": [1.12, 1.12, 7.0, 9.0, 10.3], "RPBE": [0.26, 0.26, 13.0, 13.1, 13.1], "log10_prefactor": 18.8}, {"step": "Ta(CH3)3Cl2* + Al(CH3)3* → Al(CH3)3Cl* + Ta(CH3)3Cl*", "note": "Its top is the highest of several saddles.", "rev-vdW-DF2": [-1.43, 0.36, 7.8, 8.4, 8.8], "r²SCAN+rVV10": [-1.29, 0.38, 7.5, 8.2, 8.7], "optB88-vdW": [-1.41, 0.34, 7.9, 8.5, 8.9], "RPBE": [-0.89, 0.84, 2.6, 4.1, 5.2], "bonds_at_the_saddle": "Ta–Cl 2.36 Å, Cl–Al 5.22 Å", "log10_prefactor": 11.5}], "CH3*": [{"step": "CH3* → CH2* + H*", "rev-vdW-DF2": [0.58, 1.52, -2.6, 0.0, 1.8], "r²SCAN+rVV10": [1.48, -2.1, 0.3, 2.1], "optB88-vdW": [0.56, 1.65, -4.0, -1.2, 0.8], "RPBE": [0.72, 1.81, -5.6, -2.6, -0.4], "bonds_at_the_saddle": "C–H 1.67 Å", "log10_prefactor": 13.3}, {"step": "CH3* → CH3(g)", "rev-vdW-DF2": [2.13, 2.13, -6.2, -2.5, 0.1], "r²SCAN+rVV10": [1.94, 1.94, -4.2, -0.8, 1.5], "optB88-vdW": [2.14, 2.14, -6.3, -2.6, 0.0], "RPBE": [1.8, 1.8, -2.7, 0.4, 2.6], "log10_prefactor": 16.2}]}, "the_precursor_alone": {"gases_given_off_less_taken_up_per_nm2": {"H2(g)": 13, "C2H4(g)": 13, "Ta(CH3)3Cl2(g)": -11, "AlCl3(g)": 5.7, "CH3(g)": 2.6, "CH4(g)": 1.9, "HCl(g)": 1.8}, "left_on_each_nm2": {"AlCl3*": 0.083}, "one_of_its_routes": "7/15 Al3Ta(s) + Ta(CH3)3Cl2(g) → 11/15 Ta2Al(s) + 2/3 AlCl3(g) + 3 CH3(g)", "steps": [{"step": "Ta(CH3)3Cl2(g) → Ta(CH3)3Cl2*", "values": "as above"}, {"step": "Ta(CH3)3Cl2* → Ta(CH3)3Cl* + Cl*", "values": "as above"}, {"step": "Ta(CH3)3Cl* → Ta(CH3)2Cl* + CH3*", "values": "as above"}, {"step": "Ta(CH3)2Cl* → Ta(CH3)Cl* + CH3*", "values": "as above"}, {"step": "CH3* → CH3(g)", "times": "3", "values": "as above"}, {"step": "Ta(CH3)Cl* + Cl* → Ta(CH3)Cl2*", "values": "as above"}, {"step": "Ta(CH3)Cl2* → TaCl2* + CH3*", "values": "as above"}, {"step": "TaCl2* → TaCl* + Cl*", "values": "as above"}, {"step": "TaCl* → Ta* + Cl*", "values": "as above"}, {"step": "Ta* → Ta(s)", "values": "as above"}, {"step": "2/5 Al3Ta(s) → 1/5 Ta2Al(s) + Al*", "times": "7/6", "values": "as above"}, {"step": "2 Ta(s) + Al* → Ta2Al(s)", "times": "1/2", "reaction_energy_eV": {"rev-vdW-DF2": -0.96, "r²SCAN+rVV10": -1.23, "optB88-vdW": -0.92, "RPBE": -1.01}}, {"step": "Al* + Cl* → AlCl*", "times": "2/3", "values": "as above"}, {"step": "AlCl* + Cl* → AlCl2*", "times": "2/3", "values": "as above"}, {"step": "AlCl2* + Cl* → AlCl3*", "times": "2/3", "rev-vdW-DF2": [-0.48, 0.06, 11.8, 11.9, 12.0], "r²SCAN+rVV10": [-0.56, 0.07, 11.7, 11.8, 11.9], "optB88-vdW": [-0.5, 0.04, 12.0, 12.1, 12.2], "RPBE": [-0.39, 0.05, 11.9, 12.0, 12.1], "bonds_at_the_saddle": "Al–Cl 5.23 Å", "log10_prefactor": 12.4}, {"step": "AlCl3* → AlCl3(g)", "times": "2/3", "rev-vdW-DF2": [2.32, 2.32, -7.3, -3.2, -0.4], "r²SCAN+rVV10": [2.44, 2.44, -8.6, -4.3, -1.3], "optB88-vdW": [2.3, 2.3, -7.2, -3.1, -0.3], "RPBE": [1.45, 1.45, 1.9, 4.4, 6.1], "log10_prefactor": 17.1}]}, "by_thermodynamics": {"Ta(CH3)3Cl2": {"reaction": "10/13 Al3Ta(s) + Ta(CH3)3Cl2(g) → 0.4103 Al4C3(s) + 2/3 AlCl3(s) + 23/13 TaC(s) + 9/2 H2(g)", "electronic energy, and free energy at 200, 300 and 400 °C with each gas at 1 bar, in eV": {"rev-vdW-DF2": [-2.66, -4.83, -5.11, -5.41], "r²SCAN+rVV10": [-2.38, -4.56, -4.84, -5.14], "optB88-vdW": [-2.87, -5.04, -5.33, -5.62], "RPBE": [-0.5, -2.67, -2.96, -3.25]}}, "Al(CH3)3": {"reaction": "9/13 Al3Ta(s) + Al(CH3)3(g) → 10/13 Al4C3(s) + 9/13 TaC(s) + 9/2 H2(g)", "electronic energy, and free energy at 200, 300 and 400 °C with each gas at 1 bar, in eV": {"rev-vdW-DF2": [-0.05, -2.27, -2.56, -2.87], "r²SCAN+rVV10": [0.1, -2.12, -2.41, -2.71], "optB88-vdW": [-0.29, -2.51, -2.8, -3.1], "RPBE": [1.38, -0.84, -1.13, -1.44]}}}, "decomposition_in_the_gas": {"method": "Single points in Gaussian bases in our DFT code, on PBE0-D3(BJ) structures, for the single steps that a search with the learned potential OrbMol-v2 found likeliest. Saddles have transition-state theory's rates, and bonds that break without one a ceiling, from rejoining at every collision. Surfaces, chains and routes of several steps aren't counted, and can be far faster. Against 5 measured rates of silanes' and aluminium alkyls' eliminations at high pressure, the rates were off by a mean factor of 18.1 in ωB97M-V, 19.8 in PBE0-D3(BJ) and 86.0 in r²SCAN-D4. So ωB97M-V missed our pass mark (tenfold, with differences under 50% off and 85% right in sign). No transition metal's rate was checked, nor the slowing at low pressure. These rates aren't in the simulation.", "Ta(CH3)3Cl2": {"fastest_at_400_°C": "Ta(CH3)3Cl2 → Ta(CH2)(CH3)Cl2 + CH4", "doubts": ["The total lacks Ta(CH3)3Cl2 → Ta(CH3)Cl2 + C2H6, which has no rate but may be faster."], "log10 of the calculated channels' forward rate per second at 200, 300 and 400 °C": {"ωB97M-V": [-5.2, -1.8, 0.7], "PBE0-D3(BJ)": [-3.7, -0.6, 1.6], "r²SCAN-D4": [-3.6, -0.5, 1.7], "ωB97M(2)": [-4.0, -0.9, 1.4], "CCSD(T)": [-3.5, -0.4, 1.7]}}, "Al(CH3)3": {"fastest_at_400_°C": "Al(CH3)3 → Al(CH3)2 + CH3", "log10 of a ceiling on the calculated channels' forward rate per second at 200, 300 and 400 °C": {"ωB97M-V": [-21.6, -14.8, -9.9], "PBE0-D3(BJ)": [-18.9, -12.6, -8.1], "r²SCAN-D4": [-17.6, -11.4, -7.1], "ωB97M(2)": [-21.1, -14.3, -9.6], "CCSD(T)": [-20.3, -13.7, -9.0]}}}}, "simulated_growth": {"about": "Simulated every 25 °C. Growth is the metal's atoms a nm² in the last cycle, and counts from 0.15. That deposit may then still be changing, by tenfold or more. What one reactant deposits otherwise is named at about that share, and etching is a net loss of the metal. Such rates assume an endless supply of gas. Self-limited growth needn't be saturated, since the cycle may clear the residues that stop a reactant by itself. A window is where growth is self-limited, the metal's share of the deposit is within 9 at.% of the film's, the precursor doesn't go on depositing with its residues, and no foreign solid is named. One is named only if it's favoured at the end of every dose (in unlimited growth, of the precursor's), among the elements and the incomplete set of compounds, nearly all binary, that were calculated. The face also has to hold over one atom a nm² of each of its foreign elements, even if only in whole ligands, so a solid may be favoured within a window too. Of several, the one that gains most for each of its atoms is named, though another may be more stable. The precursor's part of a deposit is its metal, and that co-reactant's is all the rest. A rise from one length to the next is steep if each usual dose's length adds over 0.15 atoms a nm², and over a quarter of the usual growth. Growth doesn't count as self-limited where that part passes 45 atoms a nm² (80 for the precursor on a metal, with a co-reactant of Si or B, or with one of Al or Zn where the precursor alone deposits under 0.15) with or after a steep rise, even if it then levels off. Where the hundredfold dose gave under 45, but over 13.5 and over 22.5 times the usual growth, a dose 1,000 times as long was run too, which counts only if its own rise is steep. All those runs start from the clean face, which a longer dose can poison sooner, so a rise can be missed. All four functionals put every checked deposition from a halide, a carbonyl or RuO4 too far uphill, by about half of its enthalpy's mean size, so a lack of growth, or etching, may be false even where they agree.", "doubt": "Any metal from the precursor by itself grows at this compound face's rates, though it would soon cover the face, so such growth may be false. The precursor's carbon has no sink in the model's main runs, so any that stays shuts the face, and limits the growth by assumption. A lack of deposition by the precursor alone, or a window's upper end, is therefore no sign that it's stable.", "rev-vdW-DF2": {"Ta in a cycle": [0, 0], "Al in a cycle": [0, 0, 130], "Ta from the precursor alone, with no sink for its carbon": [0, 0, 0.019, 0.0088, 0.028, 0.98], "the same if its residues can form solids": [0, 0, 0.019, 0.0088, 0.028, 0.17], "Ta from the precursor alone, if its residues can form solids, and its carbon graphite, with no barrier": [0, 0, 0.03, 0.0088, 0.029, 0.24, 1.5], "atoms from Al(CH3)3 alone, in one dose after a long exposure of the clean face": [0, 0, 0, 0.3, 2.9, 100], "atoms a nm² in a cycle with longer doses of Al(CH3)3": {"200 °C": {"times as long": [100, 1000], "Ta": [7.7], "Al": [8.4, 25, 47]}, "225 °C": {"times as long": [100], "Ta": [8.3], "Al": [22, 27]}, "275 °C": {"times as long": [100], "Ta": [11, 16], "Al": [33, 120]}}, "C left in broken ligands by its first dose": [0.018, 0, 0, 0.009], "at_175_°C_where_the_cycles_give_no_growth": {"most_limiting_step": "Ta(CH3)2* + H* → Ta(CH3)* + CH4*, in the dose and purge of Al(CH3)3. Its barrier on the bare face is 0.73 eV. Made ten times faster both ways, it raises the growth a few cycles later from 0.074 to 0.5, the most of 18 tried that pile up no residue."}}, "r²SCAN+rVV10": {"°C": [100, 150, 200, 250, 300, 350, 400], "Ta in a cycle": [0, 0, 0.026, 8.4, 13], "Al in a cycle": [0, 0, 30, 140], "Ta from the precursor alone, with no sink for its carbon": [0, 0, 0.007, 0.024, 0.011, 0.0085, 0.026], "Ta from the precursor alone, if its residues can form solids, and its carbon graphite, with no barrier": [0, 0, 0.024, 0.014, 0.0086, 0.029], "atoms from Al(CH3)3 alone, in one dose after a long exposure of the clean face": [0, 0, 0, 0.21, 2.5, 21, 130], "atoms a nm² in a cycle with longer doses of Al(CH3)3": {"225 °C": {"times as long": [100], "Ta": [1.5, 3.6], "Al": [7.6, 57]}, "250 °C": {"times as long": [100], "Ta": [3.9, 4.2], "Al": [16, 33]}, "275 °C": {"times as long": [100], "Ta": [5.0, 5.4], "Al": [18, 73]}}, "C left in broken ligands by its first dose": [0.012, 0, 0, 0], "at_200_°C_where_the_cycles_give_no_growth": {"most_limiting_step": "TaCl* → Ta* + Cl*, in the dose and purge of Ta(CH3)3Cl2. Its barrier on the bare face is 1.19 eV. Made ten times faster both ways, it raises the growth a few cycles later from 0.026 to 0.11, the most of 20 tried that pile up no residue. It makes a bare adatom, which real growth may not need."}}, "optB88-vdW": {"°C": [100, 150, 200, 250, 300, 350, 400], "Ta in a cycle": [0.0062, 0], "Al in a cycle": [-0.0077, 42], "Ta from the precursor alone, with no sink for its carbon": [0, 0, 0.021, 0.021, 0.053, 0.17, 0.57], "Ta from the precursor alone, if its residues can form solids, and its carbon graphite, with no barrier": [0, 0, 0.02, 0.021, 0.053, 0.18, 0.58], "atoms from Al(CH3)3 alone, in one dose after a long exposure of the clean face": [0, 0, 0, 0, 0.28, 2.5, 17], "atoms a nm² in a cycle with longer doses of Al(CH3)3": {"200 °C": {"times as long": [100, 1000], "Ta": [6.0, 8.2], "Al": [18, 25]}, "225 °C": {"times as long": [100], "Ta": [5.9, 9.2], "Al": [6.3, 28]}, "300 °C": {"times as long": [100], "Ta": [8.0], "Al": [16, 59]}, "325 °C": {"times as long": [100], "Al": [31, 120]}}, "C left in broken ligands by its first dose": [0.011, 0.01, 0.0088], "at_175_°C_where_the_cycles_give_no_growth": {"most_limiting_step": "Ta(CH3)2* + H* → Ta(CH3)* + CH4*, in the dose and purge of Al(CH3)3. Its barrier on the bare face is 0.81 eV. Made ten times faster both ways, it raises the growth a few cycles later from 0.024 to 0.21, the most of 20 tried that pile up no residue."}}, "RPBE": {"°C": [100, 150, 200, 250, 300, 350, 400], "Ta in a cycle": [0, 0, 0, 0, 0, 0, 0], "Al in a cycle": [0, 0, 0, 0, 3.0], "Ta from the precursor alone, with no sink for its carbon": [0, 0, 0, 0, 0, 0, 0], "Ta from the precursor alone, if its residues can form solids, and its carbon graphite, with no barrier": [0, 0, 0, 0, 0, 0, 0], "atoms from Al(CH3)3 alone, in one dose after a long exposure of the clean face": [0, 0, 0, 0, 3.0], "C left in broken ligands by its first dose": [0, 0, 0, 0, 0, 0, 0], "at_325_°C_where_the_cycles_give_no_growth": {"left_on_each_nm2": {"Al*": 15}, "most_limiting_step": "Ta(CH3)3Cl2* → Ta(CH3)3Cl* + Cl*, in the dose and purge of Ta(CH3)3Cl2. Its barrier on the bare face is 0.60 eV. Made ten times faster both ways, it raises the growth a few cycles later from 2.1e-07 to 2.1e-06, the most of 35 tried that pile up no residue."}}, "rev-vdW-DF2, if every adsorbate crowds every other": {"50 to 125 °C": "no growth of Al3Ta", "150 to 175 °C": "no growth of Al3Ta, with solid TaC favoured", "200 to 225 °C": "self-limited growth, off the film's composition, with solid TaC favoured", "250 °C": "self-limited growth, off the film's composition", "275 to 300 °C": "self-limited growth, off the film's composition; a dose converts or removes nearly all of the main solid within reach, so the amounts may depend on that assumed depth", "325 to 375 °C": "self-limited growth; a dose converts or removes nearly all of the main solid within reach, so the amounts may depend on that assumed depth", "400 °C": "growth; the co-reactant by itself, from the clean face, goes on depositing its own metal", "425 to 475 °C": "unlimited growth, off the film's composition; the co-reactant by itself, from the clean face, goes on depositing its own metal; the precursor by itself deposits more if its residues can form TaC", "500 to 600 °C": "unlimited growth, off the film's composition; the co-reactant by itself, from the clean face, goes on depositing its own metal", "625 to 650 °C": "unlimited growth, off the film's composition; the co-reactant by itself, from the clean face, goes on depositing its own metal; the precursor by itself deposits more if its residues can form TaC"}, "rev-vdW-DF2, if a metal atom can join or leave the film with one halogen, as at a kink": {"50 to 75 °C": "no growth of Al3Ta", "100 to 175 °C": "no growth of Al3Ta, with solid TaC favoured", "200 to 225 °C": "self-limited growth, off the film's composition, with solid TaC favoured", "250 °C": "growth, off the film's composition; the deposit rises steeply with a longer dose of Al(CH3)3, to several layers", "275 °C": "growth, off the film's composition; a dose converts or removes nearly all of the main solid within reach, so the amounts may depend on that assumed depth; the deposit rises steeply with a longer dose of Al(CH3)3, to several layers", "300 °C": "growth, off the film's composition; a dose converts or removes nearly all of the main solid within reach, so the amounts may depend on that assumed depth; the co-reactant by itself, from the clean face, goes on depositing its own metal", "325 to 375 °C": "growth; a dose converts or removes nearly all of the main solid within reach, so the amounts may depend on that assumed depth; the co-reactant by itself, from the clean face, goes on depositing its own metal", "400 to 475 °C": "the cycles deposit an excess of the co-reactant's metal, off the film's composition; a dose converts or removes nearly all of the main solid within reach, so the amounts may depend on that assumed depth; the co-reactant by itself, from the clean face, goes on depositing its own metal", "500 to 600 °C": "unlimited growth, off the film's composition; a dose converts or removes nearly all of the main solid within reach, so the amounts may depend on that assumed depth; the co-reactant by itself, from the clean face, goes on depositing its own metal", "625 to 650 °C": "unlimited growth, off the film's composition; a dose converts or removes nearly all of the main solid within reach, so the amounts may depend on that assumed depth; the co-reactant by itself, from the clean face, goes on depositing its own metal; the precursor by itself deposits more if its residues can form TaC"}}, "one_simulated_cycle": {"about": "Only the largest amounts are given.", "doses": [{"dose": "Ta(CH3)3Cl2", "gases_given_off_less_taken_up": {"Al(CH3)2Cl(g)": 7.4, "Al(CH3)3(g)": 3.0, "Al(CH3)Cl2(g)": 0.32, "C2H4(g)": 0.2, "CH4(g)": 0.01}, "left_after_its_purge": {"TaCl4*": 1.4, "Cl*": 0.96, "TaCl3*": 0.29, "AlCl3*": 0.065}, "change_in_solids": {"Al3Ta(s)": -3.4, "Ta2Al(s)": -0.47}}, {"dose": "Al(CH3)3", "gases_given_off_less_taken_up": {"CH4(g)": 39, "Al(CH3)3(g)": -39, "C2H4(g)": 30, "H2(g)": 11, "Al(CH3)2Cl(g)": 8.2, "CH3(g)": 0.37, "C2H2(g)": 0.0065}, "left_after_its_purge": {"Al*": 0.067}, "change_in_solids": {"Ta2Al(s)": 1.3}}]}, "simulated_window_up_to_400_°C": {"r²SCAN+rVV10": "none", "RPBE": "none", "rev-vdW-DF2, if a metal atom can join or leave the film with one halogen, as at a kink": "none", "solids_within_a_cycle": "The model keeps such atoms on top, for another dose to remove, so a real film may be less pure, or that solid.", "self-limited growth, without the window's other conditions": {"r²SCAN+rVV10": "250 to 275 °C", "RPBE": "none"}}}